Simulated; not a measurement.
{"formula": "Y3Ni7Cu2", "space_group": "R-3m", "property": "orbital make-up of the electronic states", "method": {"name": "r²SCAN, with Löwdin's projections of the states", "program": "our DFT code", "known_error": "In our tests on 61 crystals, our DFT code and VASP agreed within 0.05 eV on a centre and 1 point on a share nine times in ten, but another choice of orbitals often changes a share by 10 to 60% of itself, and typically moves a centre by 0.1 eV, or by 0.3 for an early metal's d and 0.7 for a metal's p."}, "notes": ["Our DFT code projects the states on free atoms' orbitals, made orthogonal by Löwdin's method, and our own script averages over energy, so counts and shares are approximate.", "A shell's centre is the mean energy of the middle 80% of its filled states, over all its element's atoms, and its marks are the means around their 10% and 90% points. Its count includes its share of the bonds, so a formally empty shell has one too.", "Energies are from the Fermi level, and states are counted down to −12 eV, or −17 for Y 4d. A shell may have gaps between its marks, so its centre is a mean and needn't be a level. Weight in a distant band can pull a mark far out, and the centre too.", "Densities of states are of both spins, and are converged to about 5%, except beside narrow peaks and in dips. Those at the Fermi level are averaged over about 0.1 eV, so beside a steep edge they take in its tail.", "The rest of the states lies in shells that aren't named, such as most elements' outer s, or in no orbital, as between the atoms. Most metals' empty p shells aren't projected on, so their neighbours' counts and shares take in part of that weight.", "The d shell of Y is wide enough to take in part of the neighbours' states, so its weight in the filled states and at the Fermi level can be too high."], "structure": {"cell": {"a": 4.974, "c": 24.071}, "sites": [["Y", "3a", 0, 0, 0], ["Y", "6c", 0, 0, 0.1392], ["Ni", "3b", 0, 0, 0.5], ["Ni", "18h", 0.1662, 0.8338, 0.2506], ["Cu", "6c", 0, 0, 0.3335]], "relaxed_in": "r²SCAN", "starting_structure": "a calculated one from the Alexandria database"}, "values": {"filled_shells": {"Y 4d": {"electrons_per_atom": 2.3, "centre_eV": -2.61, "lower_mark_eV": -4.8, "upper_mark_eV": -0.7}, "Ni 3d": {"electrons_per_atom": 8.9, "centre_eV": -1.78, "lower_mark_eV": -3.3, "upper_mark_eV": -0.6}, "Cu 3d": {"electrons_per_atom": 9.7, "centre_eV": -3.26, "lower_mark_eV": -4.2, "upper_mark_eV": -1.7}}, "states_at_the_fermi_level_per_eV_per_atom": 0.66, "mean_states_per_eV_per_atom_in_ranges_from_the_fermi_level": {"−1.5 to 0 eV": 1.66, "−0.3 to 0 eV": 1.09, "0 to 0.3 eV": 0.43, "0 to 1.5 eV": 0.58}, "shares_at_the_fermi_level_percent": {"Ni 3d": 57, "Y 4d": 17, "Cu 3d": 3, "the rest": 23}, "states_at_the_fermi_level_per_eV_per_atom_of_its_element": {"Y 4d": 0.45, "Ni 3d": 0.65, "Cu 3d": 0.11}}, "ground_state": {"method": "r²SCAN", "program": "our DFT code", "energy_above_hull_meV_per_atom": 0, "magnetic_order": "none"}, "notes_on_the_results": {"notes": ["Within 1.5 eV of the Fermi level the density of states, per eV and atom and averaged over about 0.1 eV, is highest (2.55) at −1.05 eV. Within 1.5 eV of the Fermi level it is lowest (0.39) at +0.20 eV."]}, "run_times": {"this_property": ["Our DFT code, r²SCAN single point with density of states (12 atoms, 9×9×9 k-mesh, 16×16×16 k-mesh for the density of states): 47 s on 16 vCPUs (AMD EPYC)."]}}